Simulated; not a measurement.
{"step": "CH3CH(CH3)N* → CH3C(CH3)N* + H*", "face": "η₂-CuAl(001)", "about": "Part of a network of reactions for the thermal atomic layer deposition of CuAl on itself. The slab was cut from the crystal at rev-vdW-DF2's lattice (a = 12.064, b = 4.085, c = 6.914 Å), and is 11.3 Å thick, with its lowest 70% of atoms held and Al and Cu outermost. That cell is monoclinic, with β = 124.9°. In rev-vdW-DF2 it had the lowest surface energy of 43 endings of 6 low-index faces that aren't polar, each in its smallest cell, at chemical potentials midway between those of the film's equilibria with its two neighbouring solids. In rev-vdW-DF2's tests of this slab with Cl, CO and an adatom, a finer k-mesh than the energies' moved an energy of adsorption by up to 0.02 eV (1.6%), a wider cell (where the site was the same) by 0.01 eV (1.1%), and more held layers by 0.05 eV (3.6%), where the percentages are of those energies' mean size. The film is taken to be this form of the crystal, though it may grow in another, or be amorphous.", "method": "Plane-wave PAW DFT in our DFT code. rev-vdW-DF2 made the structures and vibrations, from starts that learned potentials proposed, and r²SCAN+rVV10, optB88-vdW and RPBE are single points on those structures. optB88-vdW is close kin to rev-vdW-DF2, so their agreement shows little, and RPBE has no dispersion, so it binds large fragments too weakly. A star marks what is adsorbed. Each fragment is alone in its cell on a clean face, where a film that grows is crowded and rough. Energies are electronic, with no zero-point energy unless they say so. The slab is Al60Cu55, with its lowest 80 atoms held, in a cell of 1.23 nm² by 30 Å, with a dipole correction. Its k-mesh is 2×2 shifted for structures and 3×3 shifted for energies, which are extrapolated from a Gaussian smearing of 0.2 eV. Each energy had a search for lower electronic states. rev-vdW-DF2's also tested for a magnet, and the other methods have spin only where it found one. Wavenumbers are with the slab held still, so by the reduced mass the stretch of a bond to one of its atoms is too low, by up to about half where that atom is much the lighter. Reactants and products are each at their lowest found, and apart, from runs that aren't among those timed here. Atoms count as bonded within 1.22 times the sum of their covalent radii plus 0.1 Å, and hollows of different stacking aren't told apart.", "search": "The learned potential PET-MAD began 18 scans and 40 guesses with the bonds half made, and refined the lowest, which it also tried at 24 other places. Another learned potential climbed from 32 copies of the lowest tops. DFT tried 1 of the lowest paths, and a lower one may exist. Moves between sites and conformers are taken to be faster than the step. One calculator jumped between all these structures, which is the likely cause of any warning on its trajectory's energy.", "known_errors": ["Against 15 barriers of small molecules on Ru, Rh, Ir and NiAl, derived from measurements (three are those of functionals that match molecular beams, one of them RPBE), the mean absolute error was 0.41 eV (46% of the mean size) in rev-vdW-DF2, 0.50 (55%) in r²SCAN+rVV10, 0.35 (39%) in optB88-vdW and 0.16 (18%) in RPBE. On average rev-vdW-DF2 put the 7 from the gas 0.56 eV (77%) too low, the 5 splittings on the surface 0.29 eV (31%) too low and the 3 recombinations 0.28 eV (22%) too high. In rev-vdW-DF2, 29 differences between them of over 0.2 eV (0.87 on average) were 58% off, and 86% had the right sign. So rev-vdW-DF2 missed our pass mark (0.2 eV and 25%, with differences under 50% off and 85% right in sign). RPBE met it. Trends between faces are barely tested. No measured case had a halogen, a precursor or a large ligand, or was on Mo or a silicide.", "A random 162 steps were searched again on PET-MAD alone, about three times as hard and from another seed. In rev-vdW-DF2 its top was over 0.1 eV lower (about 14% of a typical barrier) in 24, and that much higher in 11. Only 10 of the lower ones were converged saddles that lead to the products, and those were at most 0.5 eV lower.", "As a test of the program alone, VASP made r²SCAN+rVV10 single points on the same structures for 1099 steps of smaller fragments without spin. Its barriers differed from our DFT code's by a mean 0.004 eV (0.6% of their mean size), and by at most 0.03."], "outcome": "The top is a saddle that was converged on DFT's forces, with a negative curvature along its mode. DFT relaxations from its two sides gave the structures before and after it. Those could stop at 0.05 eV/Å, so either may be a shelf and no true minimum.", "top_above_the_reactants_eV": {"rev-vdW-DF2": 0.11, "r²SCAN+rVV10": 0.31, "optB88-vdW": 0.06, "RPBE": 0.11, "range": "0.25 eV, 169% of their mean size (0.25 eV without RPBE)"}, "reaction_energy_eV": {"rev-vdW-DF2": -0.22, "r²SCAN+rVV10": -0.03, "optB88-vdW": -0.31, "RPBE": -0.44, "range": "0.41 eV, 164% of their mean size (0.28 eV without RPBE)", "signs": "too near zero to tell"}, "rates": {"about": "By transition-state theory, at kT/h over the highest in free energy of the top and the two sides, with no tunnelling, diffusion or count of equivalent paths. Where two fragments meet, a constant is per site, and is to be multiplied by both coverages. The adsorbate's atoms vibrate harmonically on a rigid slab, with imaginary modes and those under 50 cm⁻¹ raised to that, which understates the entropy of what is loosely bound.", "°C": [200, 300, 400], "forward": {"rev-vdW-DF2_zero_point_change_to_the_top_eV": -0.16, "rev-vdW-DF2_prefactor_over_the_top_at_300_°C_per_s": "2.1e+12", "log10_rate_constant_per_s": {"rev-vdW-DF2": [12.8, 12.7, 12.7], "r²SCAN+rVV10": [10.7, 11.0, 11.3], "optB88-vdW": [13.0, 13.1, 13.1], "RPBE": [12.8, 12.8, 12.7], "range": [2.3, 2.1, 1.8], "range_without_RPBE": [2.3, 2.1, 1.8]}}, "backward": {"rev-vdW-DF2_zero_point_change_to_the_top_eV": -0.01, "rev-vdW-DF2_prefactor_over_the_top_at_300_°C_per_s": "3.0e+11", "log10_rate_constant_per_s": {"rev-vdW-DF2": [8.0, 8.6, 9.0], "r²SCAN+rVV10": [8.0, 8.6, 9.0], "optB88-vdW": [7.2, 8.1, 8.7], "RPBE": [5.7, 6.7, 7.4], "range": [2.3, 1.9, 1.6], "range_without_RPBE": [0.8, 0.5, 0.3]}}}, "in_rev-vdW-DF2": {"apart": {"CH3CH(CH3)N*": "N to 2 Al and 1 Cu", "CH3C(CH3)N*": "N to 2 Al", "H*": "H to 1 Al"}, "along_the_path": {"before": {"eV_against_the_top_on_the_structures_mesh": -0.2, "parting_C5–H6_Å": 1.16, "bonded": "N to 2 Al"}, "top": {"eV_against_the_top_on_the_structures_mesh": 0.0, "parting_C5–H6_Å": 1.62, "bonded": "H to 1 Al; N to 2 Al"}, "after": {"eV_against_the_top_on_the_structures_mesh": -0.35, "parting_C5–H6_Å": 3.06, "bonded": "H to 1 Al; N to 2 Al"}}, "at_the_top": {"bonds_to_the_slab_Å": {"H6–Al(s)": [1.72], "N11–Al(s)": [1.94, 1.96]}, "own_bonds_Å": {"C1–C5": 1.51, "C5–C7": 1.51, "C5–N11": 1.34}, "bader_charge_e": -1.62, "bader_charges_e": {"C1": 0.01, "C5": 0.52, "C7": 0.02, "N11": -1.7}, "work_function_eV": {"clean": 4.09, "with_it": 3.81}, "largest_move_of_a_slab_atom_Å": 0.56, "wavenumbers_cm-1": "567i 97 120 135 189 208 236 269 304 440 606 637 784 855 911 966 1022 1046 1206 1276 1338 1353 1409 1414 1416 1436 1477 2910 2912 2964 2967 3013 3020", "structure_Å": "C1 0.00 0.00 3.23; H2 -0.64 0.64 3.87; H3 0.56 -0.69 3.88; H4 -0.66 -0.59 2.57; C5 0.93 0.87 2.42; H6 1.75 -0.32 1.71; C7 2.14 1.40 3.16; H8 1.81 2.20 3.85; H9 2.63 0.62 3.75; H10 2.87 1.85 2.47; N11 0.41 1.61 1.43; Al(s) 1.99 -1.09 0.19; Al(s) 1.59 2.46 0.15; Al(s) -1.12 1.11 0.30"}}, "run_times": ["a search for a fragment's poses with the learned potential PET-MAD (126 atoms): 789 s on 16 vCPUs (AMD EPYC).", "a search for a step's saddles with the learned potential PET-MAD (126 atoms): 1,750 s on 16 vCPUs (AMD EPYC).", "rev-vdW-DF2 search for a saddle and its ends in our DFT code, with the learned potential PET-MAD choosing the steps (126 atoms): 1,916 s on 16 vCPUs (Intel Xeon).", "rev-vdW-DF2 relaxation of a slab in our DFT code (115 atoms): 109 s on 16 vCPUs (Intel Xeon).", "rev-vdW-DF2 single point on a slab in our DFT code, with a search for lower electronic states, 3 runs (115 to 126 atoms): 36 to 521 s each on 16 vCPUs (AMD EPYC).", "r²SCAN+rVV10 single point on a slab in our DFT code, with a search for lower electronic states, 2 runs (115 to 126 atoms): 228 to 469 s each on 16 vCPUs (AMD EPYC, Intel Xeon).", "optB88-vdW single point on a slab in our DFT code, with a search for lower electronic states, 2 runs (115 to 126 atoms): 127 to 135 s each on 16 vCPUs (Intel Xeon).", "RPBE single point on a slab in our DFT code, with a search for lower electronic states, 2 runs (115 to 126 atoms): 62 to 85 s each on 16 vCPUs (AMD EPYC).", "searches for saddles and their ends with a learned potential, and not DFT (126 atoms): 9 s on one shared H100.", "rev-vdW-DF2 force constants of an adsorbate by finite differences in our DFT code, 2 runs (126 atoms): 670 to 3,332 s each on 16 vCPUs (AMD EPYC, Intel Xeon)."]}